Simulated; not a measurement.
{"formula": "ScZr2In", "space_group": "I4/mmm", "property": "magnetic ordering temperature, exchange couplings and magnons", "method": {"name": "r²SCAN linear response, with a classical Monte Carlo", "program": "The DFT code and UppASD 6.0.2"}, "notes": ["The spins are turned slightly, with all the electrons free to relax, and the energy is mapped on E = −Σ J e·e over pairs of unit vectors, so a positive J favours parallel spins.", "The response is on a k-mesh of 486 points, with 92 empty bands and a smearing of 0.1 eV.", "The Curie–Weiss temperature is much rougher than an ordering temperature, and can have the wrong sign where couplings compete.", "A coupling's neighbours are the number of such pairs that an atom of its first site has, on average."], "caution": "Some of these results are doubtful; see the notes after them.", "values": {"neel_temperature_K": 159, "mean_field_temperature_K": 186, "curie_weiss_temperature_K": -0.75, "model_keeps_the_order": true, "magnon_bandwidth_meV": 141, "fastest_magnon_speed_km_per_s": 45, "mean_spins_with_what_they_induce_μB": {"Sc": 0.83}, "chief_couplings": [{"pair": "Sc–Sc", "distance_Å": 4.37, "neighbours": 4, "spins": "parallel", "J_meV": 3.1}, {"pair": "Sc–Sc", "distance_Å": 5.64, "neighbours": 8, "spins": "opposed", "J_meV": -2.31}, {"pair": "Sc–Sc", "distance_Å": 6.18, "neighbours": 4, "spins": "parallel", "J_meV": 2.66}, {"pair": "Sc–Sc", "distance_Å": 8.37, "neighbours": 16, "spins": "opposed", "J_meV": -0.3}, {"pair": "Sc–Sc", "distance_Å": 9.76, "neighbours": 8, "spins": "parallel", "J_meV": 0.15}, {"pair": "Sc–Sc", "distance_Å": 10.4, "neighbours": 8, "spins": "opposed", "J_meV": -0.33}, {"pair": "Sc–Sc", "distance_Å": 10.4, "neighbours": 8, "spins": "parallel", "J_meV": -0.05}]}, "structure": {"cell": {"a": 4.367, "c": 9.447}, "sites": [["Sc", "2a", 0, 0, 0], ["Zr", "4d", 0, 0.5, 0.25], ["In", "2b", 0, 0, 0.5]], "relaxed_in": "r²SCAN", "starting_structure": "a calculated one from the Alexandria database"}, "ground_state": {"method": "r²SCAN", "program": "dft", "energy_above_hull_meV_per_atom": 30, "magnetic_order": "antiferromagnetic"}, "notes_on_the_results": {"notes": ["In this calculation it is a metal.", "All of one atom's couplings add up to: Sc +48.1 meV. In such a sum each counts as positive where it favours this order. The model fades them out between 7 and 14 Å, and each sum is of the faded ones, though the chief couplings are given whole. In the model, parallel spins lie 24 meV per spin above this order, with the structure held.", "In the model this order is stable against every small turn, so no spiral, canting or other order lies lower.", "Moments this small change their size as they turn, which the model leaves out, so the temperatures may be wrong by a factor of two or more.", "The magnons are from linear spin-wave theory without anisotropy. The higher magnons would be broadened by the electrons' spin flips. The model holds these small moments at a fixed size, so its magnons may be far off.", "The remaining notes are on the crystal's structure and ground state.", "DFT often gives a metal weak moments that the real one lacks, so this one's may not be real."]}, "run_times": {"this_property": ["r²SCAN single point (8 atoms, 72 k-points, spin-polarised, light settings): 11 s on 4 vCPUs (AMD EPYC).", "r²SCAN single point with exchange couplings (8 atoms, 486 k-points, spin-polarised): 8.8 min on 16 vCPUs (AMD EPYC).", "UppASD, classical Heisenberg Monte Carlo temperature scan with the model's ground state and spin waves (2 spins and 142 couplings per cell, supercells of some thousands of spins): 23 s on 16 vCPUs (AMD EPYC).", "Together these used 2.5 vCPU-hours."]}}